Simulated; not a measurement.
{"formula": "Cd3ZnTe4", "space_group": "I-42m", "property": "self-trapping of a carrier as a small polaron", "of": {"carrier": "hole"}, "method": {"name": "r²SCAN+rVV10 supercell at one k-point, searched from several distortions in PBEsol, with the carrier's self-interaction avoided by taking its energy from an orbital of the distorted, neutral cell and its forces from a run with a twentieth of it", "program": "VASP 6.6.1, with our DFT code for the permittivities", "known_error": "In 34 cases in oxides and halides, of which only three were free holes, it agreed with measurement on whether a carrier traps itself."}, "notes": ["A starting distortion around a single atom was calculated for Te, and for no other element.", "The values leave out spin–orbit coupling.", "The remaining notes are on the crystal's structure and ground state.", "The gap in r²SCAN+rVV10 is typically 20 to 30% too narrow, by our tests.", "With spin–orbit coupling a gap in r²SCAN+rVV10 is usually too narrow, so it needn't be nearer the real one than the gap without."], "structure": {"cell": {"a": 6.409, "c": 12.79}, "sites": [["Cd", "2a", 0, 0, 0], ["Cd", "4d", 0, 0.5, 0.25], ["Zn", "2b", 0, 0, 0.5], ["Te", "8i", 0.2377, 0.2377, 0.3803]], "relaxed_in": "r²SCAN+rVV10", "starting_structure": "a calculated one from the Alexandria database"}, "values": {"trapping_energy_eV": 0.0}, "ground_state": {"method": "r²SCAN+rVV10", "program": "our DFT code", "energy_above_hull_meV_per_atom": 4, "magnetic_order": "none"}, "notes_on_the_results": {"notes": ["The supercell has 48 atoms, and its images lie 12.0 Å apart. In that cell, at one mean-value k-point, away from Γ, VASP relaxed three starting distortions with PBEsol, in which none bound the hole, and then the likeliest of them with r²SCAN+rVV10. In r²SCAN+rVV10, at that k-point, the undistorted cell's highest filled orbital is 81% on Te and 14% on Cd, counting only what lies within spheres about the atoms.", "No self-trapped hole was found. From the likeliest starting structure it spread too far to count as localised in both functionals, even when the forces that it exerts on the atoms were artificially increased. So the trapping energy is given as 0. A large polaron, wider than the cell, isn't ruled out."]}, "run_times": {"this_property": ["Our DFT code, r²SCAN single point, 2 runs (8 atoms): 5 s (32 k-points) and 12 s (147 k-points) on 4 vCPUs (Intel Xeon).", "Our DFT code, r²SCAN single point with band energies, 2 runs (8 atoms, 32 k-points): 6 s (bands at 3 k-points) and 19 s (bands at 39 k-points) on 4 vCPUs.", "Our DFT code, r²SCAN DFPT Γ-point phonons, permittivity and Born charges with their ground state (8 atoms, 5×5×5 k-mesh, 7×7×7 k-mesh for the density and further k-points of its own for the field's response): 4.1 min on 4 vCPUs (Intel Xeon 6975P-C)."]}}